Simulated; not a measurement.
{"formula": "BaCa3Te4", "space_group": "P6_3/mmc", "property": "band gap", "method": {"name": "HSE06, without phonons or spin–orbit coupling, but for the values that name the coupling", "program": "dft", "known_error": "In our tests on 150 semiconductors to which it gave 1 to 4 eV, HSE06 missed the measured gap by 0.3 eV on average, and was up to about 1 eV too narrow in ionic ones."}, "notes": ["The change that spin–orbit coupling makes to the gap is from HSE06 made self-consistent with it.", "In our tests on 16 gaps under 4 eV, HSE06 with the coupling was 0.2 eV narrower than measured on average, and it can be 1 eV narrower in an ionic crystal."], "values": {"band_gap_eV": 2.09, "gap_type": "indirect", "valence_top_at": "Γ", "conduction_bottom_at": "M", "least_direct_gap_eV": 3.07, "least_direct_gap_at": "Γ", "band_gap_with_spin_orbit_eV": 1.88, "least_direct_gap_with_spin_orbit_eV": 2.85}, "structure": {"cell": {"a": 4.573, "c": 30.438}, "sites": [["Ba", "2c", "1/3", "2/3", 0.25], ["Ca", "2a", 0, 0, 0], ["Ca", "4f", "1/3", "2/3", 0.6185], ["Te", "4e", 0, 0, 0.1772], ["Te", "4f", "1/3", "2/3", 0.0593]], "relaxed_in": "r²SCAN+rVV10", "starting_structure": "a calculated one from the Alexandria database"}, "ground_state": {"method": "r²SCAN+rVV10", "program": "dft", "energy_above_hull_meV_per_atom": 31, "band_gap_eV": 1.68, "band_gap_with_spin_orbit_eV": 1.49, "magnetic_order": "none"}, "run_times": {"this_property": ["HSE06 single point with band energies (16 atoms, 25 k-points, bands at 3 k-points): 41 s on 16 vCPUs (AMD EPYC).", "HSE06 single point (16 atoms, 16 k-points): 19 s on 16 vCPUs (AMD EPYC).", "HSE06+SOC single point (16 atoms, 16 k-points): 1.8 min on 32 vCPUs (AMD EPYC).", "Together these used 74 vCPU-minutes."]}}